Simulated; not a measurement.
{"formula": "Sr2GeN2", "space_group": "P4_2/mbc", "property": "surface energy and work function", "of": {"face": "(0 0 1)", "termination": "Sr2GeN2, with Sr2GeN2 at 2.69 Å beneath it as cut"}, "method": {"name": "r²SCAN on a slab", "program": "dft", "known_error": "In our r²SCAN tests, work functions were 0.2 eV too low on average and up to 0.7 (37 faces of 16 crystals), and five elements' mean surface energies within 21% of measurement; compounds' are untested."}, "notes": ["The surface stress is rough: in our test on one face of a metal, it went from 0.8 to 1.9 N/m with the mesh and the thickness.", "The cut breaks 11.6 Sr–N (2.70 to 2.73 Å) bonds per nm², for the two new faces together.", "The slab is bare and stoichiometric. A learned potential (PET-OMat) chose its cut and starting positions, from which r²SCAN relaxed it. A reconstruction may have been missed, and no other thickness was tried."], "caution": "Some of these results are doubtful; see the notes after them.", "structure": {"cell": {"a": 11.768, "c": 5.387}, "sites": [["Sr", "8h", 0.0222, 0.3483, 0], ["Sr", "8h", 0.133, 0.919, 0], ["Ge", "8h", 0.2441, 0.6508, 0], ["N", "8h", 0.0989, 0.1337, 0], ["N", "8h", 0.1656, 0.5119, 0]], "relaxed_in": "r²SCAN", "starting_structure": "a measured one from the Crystallography Open Database", "slab": {"atoms": 80, "thickness_A": 10.8, "surface_cell": {"a": 11.77, "b": 11.77, "gamma": 90.0}}}, "values": {"surface_energy_J_per_m2": 0.52, "work_function_eV": null, "tensile_surface_stress_averaged_over_directions_N_per_m": 1.1, "outer_atoms_move_out_from_slab_middle_A": {"Sr": -0.01, "Ge": 0.07, "N": -0.11}}, "ground_state": {"method": "r²SCAN", "program": "dft", "energy_above_hull_meV_per_atom": 0, "magnetic_order": "none"}, "notes_on_the_results": {"notes": ["The crystal has next to no gap, but the slab has one of 0.70 eV, and its Fermi level is taken at the middle of that. So its levels are unreliable, and aren't given as values.", "The remaining notes are on the crystal's structure and ground state.", "The ground state's bands, in r²SCAN, touch or overlap only slightly, and that functional can close a real gap."]}, "run_times": {"this_property": ["The learned potential PET-OMat, first guess at the structure, which DFT may not use (40 atoms): 8 s on 4 vCPUs (Intel Xeon).", "The learned potential PET-OMat, screening and relaxations of candidate slabs, 4 runs: from 97 s (at most 112 atoms, 1 face) to 8.2 min (at most 200 atoms, 8 faces) on 16 vCPUs (AMD EPYC), summing to 14 min.", "r²SCAN relaxation in a fixed cell, 4 runs (cell with vacuum): from 61 s (40 atoms, 28 k-points, 5 steps) to 86 s (40 atoms, 28 k-points, 7 steps) on 16 vCPUs (AMD EPYC), summing to 4.8 min.", "r²SCAN single point, 7 runs: from 25 s (40 atoms, 325 k-points) to 1.8 min (80 atoms, 44 k-points, cell with vacuum) on 16 vCPUs (AMD EPYC), summing to 7.6 min.", "r²SCAN single point with band energies, 3 runs (cell with vacuum): from 97 s (80 atoms, 25 k-points, bands at 8 k-points) to 2.7 min (80 atoms, 44 k-points, bands at 18 k-points) on 16 vCPUs (AMD EPYC), summing to 6.0 min.", "Together these used 8.7 vCPU-hours.", "These runs were for 4 cuts of its faces together."]}}